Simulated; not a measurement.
{"reaction": "SnMeF3 → SnMeF2 + F", "what": "Loss of F from trifluoro(methyl)tin as a radical, in the gas", "ligands": {"Me": "methyl"}, "about": "Each species is calculated as one uncharged molecule in vacuum, in its lowest form found, whatever its form in a real solid, liquid or vapour. Molecules are chosen to fill series, and some have never been made.", "series": ["Loss of F from MMeF3 as a radical, in the gas", "Loss of X from SnMeX3 as a radical, in the gas", "Loss of F from SnF3Z as a radical, in the gas", "Loss of F from SnFₙMe₄₋ₙ as a radical, in the gas"], "method": {"program": "The DFT code, in Gaussian basis sets, with all electrons and scalar relativity (X2C).", "structures": "Shapes, conformers and spins were searched with the learned potential OrbMol-v2. The lowest few of each spin were then relaxed in PBE0-D3(BJ), which also gave the harmonic vibrations. That used x2c-TZVPPall on C and H, and the energies' basis on other atoms.", "energies": "Single points on those structures, each with a search for lower electronic states, in x2c-TZVPPall (quadruple zeta from K on) with added diffuse functions, and with no counterpoise correction. Open shells are unrestricted, and so is a singlet where that lowers it. Each species has the spin that is lowest in ωB97M-V, which is the main method. ωB97M(2) is a double hybrid.", "CCSD(T)": "On restricted Hartree–Fock orbitals, in x2c-TZVPPall, plus MP2's change on going to x2c-QZVPPall with added diffuse functions. Hf to Hg instead have cc-pwCVTZ-PP and cc-pwCVQZ-PP, with core potentials. The valence is correlated, with any shells just under it, and the rest is frozen. It isn't extrapolated to a complete basis.", "thermal_terms": "An ideal gas at 1 bar, of rigid rotors with PBE0-D3(BJ)'s unscaled harmonic vibrations. The entropy of modes under about 100 cm⁻¹ is damped by Grimme's formula. Only one conformer counts, so entropies and free energies of floppy molecules are rough. All the methods share these terms, and the spin–orbit shift.", "charges_and_bond_orders": "Intrinsic charges and spin populations come from the DFT code's own form of intrinsic atomic orbitals, and bond orders are Wiberg–Mayer indices in similar orbitals.", "spin_orbit_coupling": "Its shift is that of self-consistent two-component PBE0, in a triple-zeta basis with spin–orbit core potentials on heavy atoms. A light degenerate radical has its first-order lowering instead, and a free F, Cl or Br atom has its hydride's shift plus that lowering (an atom's from the DFT code's built-in PBE atom)."}, "check_against_measurements": "On 36 measured main-group bond enthalpies (nearly all to H, halogens or alkyls, and none of them to Ga or In), ωB97M-V is off by a mean of 10 kJ/mol (3.1%), and passes the marks that were set beforehand. Its changes between like molecules are 18% off, and 40 of the 40 clear ones have the right sign. The other methods' mean errors are PBE0-D3(BJ) 4.7% on 39, r²SCAN-D4 5.4% on 39, ωB97M(2) 3.3%, CCSD(T) 3.3% on 38. Cases that the two ωB97M functionals were probably fitted to don't count for those.", "check_of_the_search": "Of 139 random reactions that were searched again, with 2.5 times the effort and other random starts, 0 of 263 species and 2 of 32 saddles came out over 4 kJ/mol lower. The largest fall in a barrier was 41 kJ/mol (13%). The reaction enthalpies moved by a mean of 0.1 kJ/mol (0.04%). That leaves out 1 whose repeat hadn't ended.", "products_less_reactants": {"enthalpy_at_298_K_kJ_per_mol": {"ωB97M-V": 475.8, "PBE0-D3(BJ)": 461.6, "r²SCAN-D4": 468.6, "ωB97M(2)": 478.9, "CCSD(T)": 479.3}, "agreement": "The 5 values agree on its sign. They span 18 kJ/mol, or 4% of ωB97M-V's.", "its_parts_kJ_per_mol": {"ωB97M-V electronic energy": 483.1, "spin–orbit shift": -1.9, "PBE0-D3(BJ) zero-point energy": -8.7, "heating to 298 K": 3.4}, "PBE0-D3(BJ)_entropy_at_298_K_J_per_mol_K": 148, "ωB97M-V_Gibbs_energy_at_1_bar_kJ_per_mol": {"298 K": 432, "500 K": 401, "700 K": 371}, "D3(BJ)_dispersion's_part_of_PBE0's_value_kJ_per_mol": 1.5}, "the_broken_bond_in_PBE0-D3(BJ)": {"ligand": "F", "distances_Å": {"Sn–F": 1.9}, "bond_order": 0.62, "relaxed_force_constant_N_per_m": 399, "ligand's_intrinsic_charge_e": -0.59, "ligand's_Bader_charge_e": -0.72, "electronic_energy_to_part_the_unrelaxed_fragments_kJ_per_mol": 484, "their_relaxation_afterwards_kJ_per_mol": {"the rest": -16, "the ligand": 0}}, "ceilings_on_the_rate": {"method": "A rough ceiling, as no path was searched: the equilibrium constant, times the rate at which the two products would rejoin if every collision of hard spheres 5 Å across did so, and at most kT/h. A barrier to rejoining, a change of spin or the need to line up makes the real rate lower, perhaps by powers of ten. It's the forward rate alone, in the high-pressure limit, so a small molecule at a reactor's pressure can be far slower, and a surface far faster. The rates aren't checked against measurements, and an error of 10 kJ/mol changes one 8-fold at 300 °C. The methods share their entropies, whose error can be tenfold too, and isn't in the spread.", "200 °C": {"log10_of_the_rate_per_s": {"ωB97M-V": -34.8, "PBE0-D3(BJ)": -33.2, "r²SCAN-D4": -34.0, "ωB97M(2)": -35.1, "CCSD(T)": -35.2}, "spread_across_methods_in_powers_of_ten": 2.0, "in_ωB97M-V": {"set_by": "the products' parting", "ΔH_kJ_per_mol": 477, "log10_of_the_prefactor_of_exp(−ΔH/RT)_per_s": 17.8}}, "300 °C": {"log10_of_the_rate_per_s": {"ωB97M-V": -25.6, "PBE0-D3(BJ)": -24.3, "r²SCAN-D4": -25.0, "ωB97M(2)": -25.9, "CCSD(T)": -26.0}, "spread_across_methods_in_powers_of_ten": 1.6, "in_ωB97M-V": {"set_by": "the products' parting", "ΔH_kJ_per_mol": 477, "log10_of_the_prefactor_of_exp(−ΔH/RT)_per_s": 17.8}}, "400 °C": {"log10_of_the_rate_per_s": {"ωB97M-V": -19.2, "PBE0-D3(BJ)": -18.1, "r²SCAN-D4": -18.6, "ωB97M(2)": -19.4, "CCSD(T)": -19.5}, "spread_across_methods_in_powers_of_ten": 1.4, "in_ωB97M-V": {"set_by": "the products' parting", "ΔH_kJ_per_mol": 477, "log10_of_the_prefactor_of_exp(−ΔH/RT)_per_s": 17.8}}}, "species": [{"species": "SnMeF3", "name": "trifluoro(methyl)tin", "formula": "CH3F3Sn", "spin": "singlet", "starts_relaxed": {"by the learned potential": 16, "by DFT, until clearly higher": 3}, "in_PBE0-D3(BJ)": {"bonds_to_the_centre": [{"ligand": "Me", "count": 1, "distances_Å": {"Sn–C": 2.104}, "bond_order": 0.89, "relaxed_force_constant_N_per_m": 232, "ligand's_intrinsic_charge_e": -0.2}, {"ligand": "F", "count": 3, "distances_Å": {"Sn–F": 1.9}, "bond_order": 0.62, "relaxed_force_constant_N_per_m": 399, "ligand's_intrinsic_charge_e": -0.59}], "angles_degrees": {"C–Sn–F": [114], "F–Sn–F": [104]}, "centre's_charge_e": {"intrinsic": 1.97, "Bader": 2.37}, "dipole_moment_D": 4.67, "highest_filled_level_eV": -10.2, "orbital_gap_eV": 8.26, "zero_point_energy_kJ_per_mol": 110.7, "entropy_at_298_K_J_per_mol_K": 358, "strongest_harmonic_infrared_bands_[cm⁻¹,km/mol]": [[172, 31], [195, 51], [647, 261], [802, 64], [1447, 7]], "atoms_Å": "Sn 0.000 0.000 0.000; C 0.131 1.038 1.826; H 1.109 0.847 2.261; H 0.004 2.100 1.630; H -0.655 0.676 2.485; F -1.726 0.036 -0.794; F 1.153 0.660 -1.358; F 0.423 -1.849 0.115"}}, {"species": "SnMeF2", "name": "difluoro(methyl)tin", "formula": "CH3F2Sn", "spin": "doublet", "⟨S²⟩_in_ωB97M-V": 0.756, "starts_relaxed": {"by the learned potential": 24, "by DFT, until clearly higher": 3}, "in_PBE0-D3(BJ)": {"bonds_to_the_centre": [{"ligand": "Me", "count": 1, "distances_Å": {"Sn–C": 2.177}, "bond_order": 0.88, "relaxed_force_constant_N_per_m": 149, "ligand's_intrinsic_charge_e": -0.17}, {"ligand": "F", "count": 2, "distances_Å": {"Sn–F": 1.93}, "bond_order": 0.63, "relaxed_force_constant_N_per_m": 343, "ligand's_intrinsic_charge_e": -0.6}], "angles_degrees": {"C–Sn–F": [104, 105], "F–Sn–F": [101]}, "centre's_charge_e": {"intrinsic": 1.38, "Bader": 1.68}, "centre's_intrinsic_spin_population": 0.63, "dipole_moment_D": 4.12, "highest_filled_level_eV": -7.18, "orbital_gap_eV": 3.04, "zero_point_energy_kJ_per_mol": 102.1, "entropy_at_298_K_J_per_mol_K": 348, "strongest_harmonic_infrared_bands_[cm⁻¹,km/mol]": [[149, 12], [171, 13], [598, 192], [722, 20], [737, 14]], "atoms_Å": "Sn 0.000 0.000 0.000; C 1.486 1.438 -0.683; H 1.315 2.385 -0.178; H 2.476 1.042 -0.475; H 1.297 1.511 -1.753; F -1.677 0.678 -0.673; F 0.256 -1.535 -1.141"}}, {"species": "F", "name": "fluorine atom", "formula": "F", "smiles": "[F]", "spin": "doublet", "⟨S²⟩_in_ωB97M-V": 0.752}], "run_times": ["search over shapes, conformers and spins, with the learned potential OrbMol-v2, 2 runs (7 to 8 atoms): 26 to 37 s each on 4 vCPUs (AMD EPYC).", "PBE0-D3(BJ) relaxations and vibrations, in the DFT code, 3 runs (1 to 8 atoms): 4 to 303 s each on 4 vCPUs (AMD EPYC).", "single points in four functionals, with PBE0's charges and bond orders, in the DFT code, 3 runs (1 to 8 atoms): 3 to 84 s each on 4 vCPUs (AMD EPYC).", "PBE0 single points without and with spin–orbit coupling, in the DFT code, 3 runs (2 to 8 atoms): 3 to 31 s each on 4 vCPUs (AMD EPYC).", "CCSD(T) in a triple-zeta basis, and MP2 in a quadruple-zeta one, in the DFT code, 2 runs (7 to 8 atoms): 49 to 82 s each on 8 vCPUs (AMD EPYC).", "CCSD(T) in a triple-zeta basis, and MP2 in a quadruple-zeta one, in the DFT code (1 atoms): 4 s on 4 vCPUs (AMD EPYC).", "PBE0-D3(BJ) single points of the two unrelaxed fragments, in the DFT code (7 atoms): 8 s on 4 vCPUs (AMD EPYC)."]}